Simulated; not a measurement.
{"formula": "Sr2In2O5", "space_group": "Ima2", "property": "spontaneous polarisation and its reversal", "method": {"name": "r²SCAN, by the Berry phase along a path from a relaxed non-polar structure, at 0 K", "program": "The DFT code, with our own scripts for that structure, the path, the branch and the barrier", "known_error": "In our tests on 22 ferroelectric phases, the polarisation at 0 K was typically 28% from the one measured at finite temperature and usually too high, by half or more in all five with barriers under 5 meV per atom. At worst it was 6.6 times the measured one in SrBi₂Ta₂O₉ and 3.5 times in Sn₂P₂S₆, or 1.9 and 2.3 times other published values, which we took up only after seeing those misses. No measurement tests the barrier or the field."}, "notes": ["The polarisation is the change from the reference, a non-polar structure halfway to the reversed crystal, on the one branch that the Berry phase follows over 7 points of a path from there to the crystal, which are interpolated and not relaxed. It is the charge that this route carries, and one that moves other atoms, or turns whole molecules, can give another size or the opposite sign.", "The reference was relaxed with its symmetry held, and is given with its own axes, origin and order of sites.", "The shifts of the crystal's sites run from the reference to the crystal, and are measured from the mean of the O atoms.", "The reference is the top of the path. Another route could be easier.", "The ideal field comes from the path's steepest slope of the energy against the polarisation, with the whole crystal turning over at once. Real crystals switch at far lower fields, by moving the walls between domains, if they don't break down first.", "Of two possible references that were found, DFT was given only the one that a learned potential, PET-OMat, chose after relaxing each itself. No value here is the potential's.", "The remaining notes are on the crystal's structure and ground state.", "The gap of an oxide of Zn, Cd, In or tetravalent Sn in r²SCAN is often half the real one."], "values": {"spontaneous_polarisation_μC_per_cm2": 35.6, "switching_barrier_upper_bound_meV_per_atom": 52.7, "polar_well_depth_upper_bound_meV_per_atom": 52.7, "ideal_switching_field_upper_bound_MV_per_cm": 23.6, "its_components_along_the_axes_μC_per_cm2": {"c": 35.6}, "quanta_between_branches_μC_per_cm2": {"c": 33.3}, "shifts_along_the_polarisation_Å": {"Sr": 0.29, "In1": 0.21, "In2": 0.45, "O1": -0.38, "O2": 0.23, "O3": -0.04}, "reference_band_gap_eV": 1.18, "reference_energy_above_the_crystal_meV_per_atom": 52.7, "reference_structure": {"space_group": "Imma", "cell": {"a": 5.663, "b": 16.174, "c": 6.116}, "sites": [["Sr", "8h", 0, 0.1063, 0.4733], ["In", "4a", 0, 0, 0], ["In", "4e", 0, 0.25, 0.9356], ["O", "4e", 0, 0.25, 0.6012], ["O", "8g", 0.25, 0.5148, 0.25], ["O", "8h", 0, 0.1374, 0.0734]]}}, "structure": {"cell": {"a": 15.86, "b": 6.066, "c": 5.836}, "sites": [["Sr", "8c", 0.107, 0.0251, 0], ["In", "4a", 0, 0, 0.4864], ["In", "4b", 0.25, 0.5634, 0.028], ["O", "4b", 0.25, 0.6177, 0.3858], ["O", "8c", 0.0162, 0.7441, 0.2403], ["O", "8c", 0.1385, 0.0781, 0.4435]], "relaxed_in": "r²SCAN", "starting_structure": "a measured one from the Crystallography Open Database"}, "ground_state": {"method": "r²SCAN", "program": "dft", "energy_above_hull_meV_per_atom": 47, "magnetic_order": "none"}, "notes_on_the_results": {"notes": ["The path has a gap at every point that was calculated."]}, "run_times": {"this_property": ["The learned potential PET-OMat, screening of polarisation-switching paths (18 atoms, 2 paths): 12 s on 4 vCPUs (AMD EPYC).", "r²SCAN relaxation (18 atoms, 32 k-points, 9 steps): 50 s on 4 vCPUs (AMD EPYC).", "r²SCAN single point (18 atoms, 144 k-points): 12 s on 4 vCPUs (AMD EPYC).", "r²SCAN single point with band energies (18 atoms, 32 k-points, bands at 60 k-points): 6 s on 16 vCPUs (AMD EPYC).", "r²SCAN single point with band energies (18 atoms, 32 k-points, bands at 8 k-points): 8 s on 4 vCPUs (AMD EPYC).", "r²SCAN single point with Berry-phase polarisation, 7 runs (18 atoms, 5×5×5 k-mesh): 54 s to 2.0 min each on 4 vCPUs (AMD EPYC), summing to 11 min.", "Together these used 53 vCPU-minutes."]}}